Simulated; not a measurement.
{"formula": "Zr5Sb3O", "space_group": "P6_3/mcm", "property": "plasma frequency and Fermi velocity", "method": {"name": "r²SCAN", "program": "The DFT code and BoltzTraP2 26.3.1", "known_error": "In our tests on 28 metals, its plasma frequencies missed the measured ones by 13% in the median and were mostly too high, most of all in the magnets Fe and FeSn, at 1.7 and 2.6 times the measured."}, "notes": ["BoltzTraP2 interpolated the bands from 15840 irreducible k-points. The sums over the Fermi surface are at 300 K, without spin–orbit coupling. The plasma frequency is Drude's, unscreened. All electrons are taken to have one mean free path λ, which isn't calculated. Correlations that make electrons heavier are left out."], "values": {"plasma_frequency_eV": 2.41, "rms_fermi_velocity_1e5_m_per_s": 3.31, "resistivity_times_mean_free_path_1e-16_ohm_m2": 30.1, "lowest_plasma_frequency_eV": 1.85, "highest_plasma_frequency_eV": 3.26, "resistivity_times_mean_free_path_along_best_axis_1e-16_ohm_m2": 16.6, "resistivity_times_mean_free_path_along_worst_axis_1e-16_ohm_m2": 50.6}, "structure": {"cell": {"a": 8.378, "c": 5.81}, "sites": [["Zr", "4d", "1/3", "2/3", 0], ["Zr", "6g", 0.229, 0, 0.25], ["Sb", "6g", 0.6003, 0, 0.25], ["O", "2b", 0, 0, 0]], "relaxed_in": "r²SCAN", "starting_structure": "a calculated one from the Materials Project"}, "ground_state": {"method": "r²SCAN", "program": "dft", "energy_above_hull_meV_per_atom": 83, "magnetic_order": "none"}, "notes_on_the_results": {"notes": ["The plasma frequency is 1.85 eV in the ab plane and 3.26 along c, with a root mean square of 2.41. On their own k-mesh, these sums have 0.40 states per eV and atom at the Fermi level.", "The resistivity times λ is 50.6 × 10⁻¹⁶ Ω m² in the ab plane and 16.6 along c, with a harmonic mean of 30.1."]}, "run_times": {"this_property": ["r²SCAN single point with band energies, 32 runs (18 atoms, 175 k-points): from 11 s (bands at 35 k-points) to 5.3 min (bands at 1,165 k-points) on 16 vCPUs, summing to 64 min.", "BoltzTraP2, band interpolation and Boltzmann transport, 6 runs (18 atoms): from 3 s (10 bands, 35 irreducible k-points) to 70 s (10 bands, 2,208 irreducible k-points) on 4 vCPUs, summing to 1.7 min.", "BoltzTraP2, band interpolation and Boltzmann transport, 2 runs (18 atoms): 3.1 min (9 bands, 5,824 irreducible k-points) and 30 min (10 bands, 15,840 irreducible k-points) on 32 vCPUs (Intel Xeon).", "Together these used 35 vCPU-hours."]}}